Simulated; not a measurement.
{"formula": "InGaO3", "space_group": "P6_3/mmc", "property": "an insulator's gap by self-consistent GW, the same whatever the starting functional", "method": {"name": "QSGW, starting from the crystal as relaxed in r²SCAN", "program": "VASP 6.6.1; our DFT code", "as_run": ["QSGW, by VASP on top of our DFT code's G₀W₀, on the structure that r²SCAN relaxed in our DFT code, without spin–orbit coupling or phonons. Starting from HSE06, the levels and orbitals are iterated in both G and the screening."], "by_quantity": ["band gap, least direct gap: QSGW"], "in_general": "Quasiparticle self-consistent GW iterates the levels and orbitals until they reproduce themselves, so it doesn't depend on the starting functional. Its screening lacks the attraction between electrons and holes and is too weak, so its gaps were 0.55 eV wider than measured ones on average over 154 crystals (Großmann and colleagues, 2025). Spin–orbit coupling and phonons, which both narrow gaps, are left out. Our DFT code calculates the first step and VASP the further cycles. Our own scripts extrapolate the first step in plane waves and k-points, add the cycles' change, corrected for their coarse mesh, and interpolate onto denser bands."}, "notes": ["QSGW, by VASP on top of our DFT code's G₀W₀, on the structure that r²SCAN relaxed in our DFT code, without spin–orbit coupling or phonons. Starting from HSE06, the levels and orbitals are iterated in both G and the screening."], "values": {"band_gap_by_QSGW_in_eV": 5.05, "least_direct_gap_by_QSGW_in_eV": 5.33}, "structure": {"cell": {"a": 3.321, "c": 12.045}, "sites": [["In", "2a", 0, 0, 0], ["Ga", "2c", "1/3", "2/3", 0.25], ["O", "2b", 0, 0, 0.25], ["O", "4f", "1/3", "2/3", 0.0875]], "relaxed_in": "r²SCAN", "starting_structure": "a measured one from the Crystallography Open Database"}, "notes_on_the_results": {"notes": ["Band gap by QSGW: 5.05 eV, indirect, from a point near k = (0.25, 0, 0) to Γ. The least direct gap is 5.33 eV, at Γ. Here k is in the reciprocal axes of the conventional cell.", "Between the two edge states HSE06 gives a gap of 3.28 eV, one step of GW from it gives 4.21 and QSGW gives 5.05.", "Spin–orbit coupling changes r²SCAN's gap by under 0.02 eV, which isn't included."], "on_the_method": {"caveats": ["The numerical error is about ±0.12 eV, its largest part from the first step's extrapolations."], "uncertainty_of_the_calculation": {"band gap": "0.12 eV"}}}, "run_times": {"this_calculation": ["Our DFT code, G₀W₀@HSE06 quasiparticle energies with their ground state, 2 runs (10 atoms, 305 bands, 100 eV screening cutoff): 53 s (50 k-points) and 79 s (72 k-points) on 4 vCPUs (Intel Xeon).", "Our DFT code, G₀W₀@r²SCAN quasiparticle energies with their ground state, 4 runs (10 atoms, 12 k-points): from 9 s (305 bands, 100 eV screening cutoff) to 65 s (1,155 bands, 260 eV screening cutoff) on 4 vCPUs (Intel Xeon), summing to 2.0 min.", "Our DFT code, r²SCAN single point with band energies, 3 runs (10 atoms, 98 k-points): from 3 s (bands at 1 k-point) to 6 s (bands at 18 k-points) on 4 vCPUs, summing to 13 s.", "Our DFT code, r²SCAN+SOC single point with band energies (10 atoms, 98 k-points, with a search for the band edges over many further k-points): 9 s on 4 vCPUs (Intel Xeon 6975P-C)."]}}